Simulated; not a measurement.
{"formula": "Na3YBi2S6", "space_group": "C2/m", "property": "effective masses", "method": {"name": "r²SCAN without spin–orbit coupling or phonons, as the bare bands' conductivity masses, averaged over each edge's carriers at 300 K", "program": "The DFT code and BoltzTraP2 26.3.1", "known_error": "Without spin–orbit coupling, masses in compounds of Tl, Pb, Bi, Po or At can be far off, and in our tests on two lead chalcogenides were about four times the measured ones or more."}, "notes": ["A carrier's mass is the harmonic mean over directions.", "The distance to the next band is the least at one k-point, among the states within 0.1 eV of the edge.", "Spin–orbit coupling on its heavy atoms can change the masses markedly.", "Coordinates of k are in the reciprocal axes of the conventional cell.", "The remaining notes are on the crystal's structure and ground state.", "Without spin–orbit coupling, the gap in r²SCAN of a compound of Pb, Bi or Po can be far wider than the real one, as it is in PbTe and Bi₂Te₃.", "With spin–orbit coupling a gap in r²SCAN is usually too narrow, so it needn't be nearer the real one than the gap without."], "structure": {"cell": {"a": 6.983, "b": 12.095, "c": 7.074, "beta": 109.23}, "sites": [["Na", "2a", 0, 0, 0], ["Na", "4g", 0, 0.3293, 0], ["Y", "2d", 0, 0.5, 0.5], ["Bi", "4h", 0, 0.1662, 0.5], ["S", "4i", 0.2521, 0, 0.7347], ["S", "8j", 0.2412, 0.337, 0.7344]], "relaxed_in": "r²SCAN", "starting_structure": "a calculated one from the Alexandria database"}, "values": {"electron_mass_mₑ": 0.6, "electron_masses_by_direction_mₑ": {"along b": 0.41, "along a": 0.41, "normal to the ab plane": 26}, "electron_density_of_states_mass_mₑ": 1.5, "effective_density_of_conduction_states_at_300_K_per_cm3": 4.5e+19, "conduction_bottom_at": "near k = (0, 0, 0.2)", "distance_to_the_next_conduction_band_eV": 0.8, "hole_mass_mₑ": 0.7, "hole_masses_by_direction_mₑ": {"at 2° from a": 0.39, "along b": 0.81, "at 2° from the normal to the ab plane": 2.1}, "hole_density_of_states_mass_mₑ": 1.3, "effective_density_of_valence_states_at_300_K_per_cm3": 3.6e+19, "valence_top_at": "zone-boundary point k = (0, 1, 0)", "distance_to_the_next_valence_band_eV": 0.45}, "ground_state": {"method": "r²SCAN", "program": "dft", "energy_above_hull_meV_per_atom": 0, "magnetic_order": "none"}, "run_times": {"this_property": ["r²SCAN single point with band energies, 6 runs (12 atoms, 32 k-points): from 8 s (bands at 290 k-points) to 20 s (bands at 261 k-points) on 16 vCPUs, summing to 77 s.", "r²SCAN single point with band energies (12 atoms, 32 k-points, bands at 1 k-point): 7 s on 4 vCPUs (AMD EPYC).", "BoltzTraP2, band interpolation and Boltzmann transport (12 atoms, 4 bands, 664 irreducible k-points): 24 s on 4 vCPUs (Intel Xeon).", "Together these used 23 vCPU-minutes."]}}